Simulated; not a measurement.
{"formula": "Ba2SiP2", "space_group": "P2_1/c", "property": "electric field gradients and quadrupole couplings", "method": {"name": "r²SCAN+rVV10", "program": "dft", "known_error": "In our tests on 74 crystals, 83 quadrupole couplings of various elements lay typically 10% from the measured ones, and within 25% four times in five, though small ones can be far off."}, "notes": ["The gradients are for atoms at rest. Vzz is the tensor's principal value of largest size. A coupling is the size of eQVzz/h, for the isotope's tabulated quadrupole moment Q (Stone, IAEA, INDC(NDS)-0833, 2021). A site's number counts its element's sites in the structure's order."], "caution": "The crystal's structure or ground state is in some doubt; see the notes after the results.", "values": {"sites": {"Ba1": {"Vzz_1e21_V_per_m2": -4.09, "asymmetry": 0.53, "Vzz_axis": "at 75° to its shortest bond (to P)", "isotope": "137Ba", "quadrupole_coupling_size_MHz": 23.4, "highest_NQR_line_MHz": 12.2}, "Ba2": {"Vzz_1e21_V_per_m2": 5.09, "asymmetry": 0.34, "Vzz_axis": "at 28° to its shortest bond (to P)", "isotope": "137Ba", "quadrupole_coupling_size_MHz": 29.0, "highest_NQR_line_MHz": 14.8}, "Si": {"Vzz_1e21_V_per_m2": 2.35, "asymmetry": 0.22}, "P1": {"Vzz_1e21_V_per_m2": 6.28, "asymmetry": 0.4}, "P2": {"Vzz_1e21_V_per_m2": 5.46, "asymmetry": 0.37}}}, "structure": {"cell": {"a": 8.529, "b": 9.501, "c": 7.42, "beta": 106.34}, "sites": [["Ba", "4e", 0.0087, 0.1464, 0.265], ["Ba", "4e", 0.4846, 0.6637, 0.1008], ["Si", "4e", 0.3619, 0.0127, 0.9641], ["P", "4e", 0.2418, 0.5917, 0.6557], ["P", "4e", 0.2467, 0.0941, 0.6794]], "relaxed_in": "r²SCAN+rVV10", "starting_structure": "a guess, made by putting other elements into another crystal's structure, and relaxing or resizing it with learned potentials"}, "ground_state": {"method": "r²SCAN+rVV10", "program": "dft", "energy_above_hull_meV_per_atom": 0, "magnetic_order": "none"}, "notes_on_the_results": {"notes": ["The remaining notes are on the crystal's structure and ground state.", "At its size, the gap in r²SCAN+rVV10 is typically 20 to 40% too narrow, by our tests, and can be under half the real one."]}, "run_times": {"this_property": ["r²SCAN+rVV10 single point with electric field gradients (20 atoms, 72 k-points): 13 s on 16 vCPUs (AMD EPYC)."]}}